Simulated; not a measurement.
{"formula": "YRuSn2", "space_group": "Cmcm", "property": "orbital make-up of the electronic states", "method": {"name": "r²SCAN, with Löwdin's projections of the states", "program": "our DFT code", "known_error": "In our tests on 61 crystals, our DFT code and VASP agreed within 0.05 eV on a centre and 1 point on a share nine times in ten, but another choice of orbitals often changes a share by 10 to 60% of itself, and typically moves a centre by 0.1 eV, or by 0.3 for an early metal's d and 0.7 for a metal's p."}, "notes": ["Our DFT code projects the states on free atoms' orbitals, made orthogonal by Löwdin's method, and our own script averages over energy, so counts and shares are approximate.", "A shell's centre is the mean energy of the middle 80% of its filled states, over all its element's atoms, and its marks are the means around their 10% and 90% points. Its count includes its share of the bonds, so a formally empty shell has one too.", "Energies are from the Fermi level, and states are counted down to −12 eV, or −17 for Y 4d, Sn 5s and Sn 5p. A shell may have gaps between its marks, so its centre is a mean and needn't be a level. Weight in a distant band can pull a mark far out, and the centre too.", "Densities of states are of both spins, and are converged to about 5%, except beside narrow peaks and in dips. Those at the Fermi level are averaged over about 0.1 eV, so beside a steep edge they take in its tail.", "The rest of the states lies in shells that aren't named, such as most elements' outer s, or in no orbital, as between the atoms. Most metals' empty p shells aren't projected on, so their neighbours' counts and shares take in part of that weight.", "The d shell of Y is wide enough to take in part of the neighbours' states, so its weight in the filled states and at the Fermi level can be too high.", "These states are calculated without spin–orbit coupling, which would split Sn 5p."], "structure": {"cell": {"a": 4.343, "b": 10.73, "c": 7.426}, "sites": [["Y", "4c", 0, 0.0715, 0.25], ["Ru", "4c", 0, 0.7903, 0.25], ["Sn", "8f", 0, 0.3584, 0.0464]], "relaxed_in": "r²SCAN", "starting_structure": "a calculated one from the Open Quantum Materials Database"}, "values": {"filled_shells": {"Y 4d": {"electrons_per_atom": 2.1, "centre_eV": -2.46, "lower_mark_eV": -7.2, "upper_mark_eV": -0.4}, "Ru 4d": {"electrons_per_atom": 7.6, "centre_eV": -1.95, "lower_mark_eV": -4.1, "upper_mark_eV": -0.6}, "Sn 5s": {"electrons_per_atom": 1.3, "centre_eV": -7.93, "lower_mark_eV": -9.9, "upper_mark_eV": -3.8}, "Sn 5p": {"electrons_per_atom": 2.7, "centre_eV": -3.2, "lower_mark_eV": -6.8, "upper_mark_eV": -0.8}}, "states_at_the_fermi_level_per_eV_per_atom": 0.38, "mean_states_per_eV_per_atom_in_ranges_from_the_fermi_level": {"−1.5 to 0 eV": 0.84, "−0.3 to 0 eV": 0.49, "0 to 0.3 eV": 0.34, "0 to 1.5 eV": 0.42}, "shares_at_the_fermi_level_percent": {"Ru 4d": 38, "Y 4d": 28, "Sn 5p": 26, "Sn 5s": 3, "the rest": 6}, "states_at_the_fermi_level_per_eV_per_atom_of_its_element": {"Y 4d": 0.42, "Ru 4d": 0.57, "Sn 5s": 0.019, "Sn 5p": 0.19}}, "ground_state": {"method": "r²SCAN", "program": "our DFT code", "energy_above_hull_meV_per_atom": 0, "magnetic_order": "none"}, "notes_on_the_results": {"notes": ["Within 1.5 eV of the Fermi level the density of states, per eV and atom and averaged over about 0.1 eV, is highest (1.33) at −1.35 eV. It stays above half of that from −2.43 to −0.33 eV, which reaches beyond those 1.5 eV. Within 1.5 eV of the Fermi level it is lowest (0.21) at +0.50 eV."]}, "run_times": {"this_property": ["Our DFT code, r²SCAN single point with density of states (8 atoms, 405 k-points, 2,304-point k-mesh for the density of states): 25 s on 16 vCPUs (AMD EPYC)."]}}